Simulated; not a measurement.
{"material": "amorphous Al₁O₁.₂₉N₀.₁₄ on monolayer MoSe₂", "family": "amorphous insulators on monolayer channels", "design": {"channel": "MoSe2", "host": "Al", "guest": null, "share": 0.4, "nitrogen": 0.1}, "what": "one periodic stack of amorphous Al₁O₁.₂₉N₀.₁₄ and monolayer MoSe₂, with two interfaces", "formula": "Al61Mo12H8N9O82Se24", "method": "A stack is periodic, with one perfect trigonal prismatic sheet of 12 formula units between the two faces of a film of the insulator. The film was melted and quenched alone by the learned potential PET-MAD, with every mass set to 25 u, and four hydrogens on each face, which extra anions balance (two H₂O in an oxide). Restraints kept it within 21 Å, the anions apart, and each hydrogen on an anion near its face. That potential, with D3's dispersion, laid the sheet on the film and set the stack's height. Then r²SCAN+rVV10 relaxed its atoms for up to about eight steps at Γ, and r²SCAN at one other k-point lined up the sheet and the film's middle by the potentials at their atoms. The insulator's edges are medians over 6 cells of the glass alone, which PET-MAD quenched and r²SCAN relaxed. They are from PBE0 with 1/ε∞ of exact exchange, in one snapshot of PET-MAD's zero-point and 300 K vibrations. The sheet is cut from the 2H crystal, as r²SCAN+rVV10 relaxes that. Its edges are the free sheet's in HSE06, each moved as spin–orbit coupling moves r²SCAN's. The code is our DFT code, but for the crystal, the spin–orbit shifts and the glass's ε∞, which are VASP's.", "check_against_measurements": {"summary": "This method failed its check, against 20 barriers for holes by photoemission on MoS₂ and WS₂ of one or more layers. A change of insulator was 1.31 eV off (root mean square), where 0.5 was allowed and predicting no change gives 1.28. The values were 1.0 eV off, and the worst, one each of TiO₂ and ZnO, 2.5 eV. Three changes of channel on silica were 0.95 eV off, against 0.57. Six conduction edges by internal photoemission were from 0.4 eV too low to 1.4 eV too high. These figures are from before hydrogen was tethered to the anions in the melt. The channel's gap, which the barrier for electrons subtracts, is unchecked, as are the density, the permittivity and the bonds.", "properties": {}}, "caveats": ["The barriers rest on the dipoles of the film's faces, which the potential and the assumed amount of hydrogen set, and the standard errors leave that out. The potential feels no long-range field, and nothing keeps a film unpolarised. So a stack's barriers are for the film's middle, between faces whose own can differ by 2 eV. An insulator that is grown on a sheet may meet it quite differently, and its screening of the sheet's gap isn't included.", "A stack has a gap if r²SCAN gives it over 0.3 eV at its one k-point. The others are averaged in, and the mean is unsound if they are the majority.", "By our own rule, a cell is partly crystallised if its cations' strongest Bragg peak is over half a perfect crystal's. Glassy ones have 0.15 to 0.4 of it, and some lie between.", "The hybrid's gaps of these glasses can miss those of real films by about 2 eV either way. Silica's is 9.9 eV against a measured 8.9 (Afanas'ev and Stesmans, 2000).", "The quick quench leaves defects in some films, such as molecules of water, or silicon with under four anions."], "this_stack": {"electron_barrier_ev": 1.273, "hole_barrier_ev": 3.407, "r2scan_gap_at_one_k_point_ev": 1.994}, "mean_of_all_stacks": {"electron_barrier_ev": 1.577, "hole_barrier_ev": 3.103, "percent_with_a_gap": 100.0}, "partly_crystallised": false, "strongest_bragg_peak_of_the_cations": 0.189, "closest_pair_across_without_hydrogen": {"atoms": "Se–O", "angstrom": 2.87}, "hydrogens_on_no_anion": 0, "oxygens_with_two_or_more_hydrogens": 0, "quench_ps": 13.8, "structure_from_learned_potential": {"lattice_angstrom": [[11.46, 0.0, 0.0], [-5.73, 9.924, 0.0], [0.0, 0.0, 25.531]], "sites_fractional": [["Mo", 0.1665, 0.6654, 0.0604], ["Se", 0.8314, 0.3322, 0.9939], ["Se", 0.8323, 0.3316, 0.1242], ["Mo", 0.333, 0.999, 0.0598], ["Se", 0.9999, 0.6653, 0.9954], ["Se", 0.9983, 0.6651, 0.1249], ["Mo", 0.1665, 0.1657, 0.0585], ["Se", 0.8329, 0.8313, 0.9946], ["Se", 0.8325, 0.8327, 0.1243], ["Mo", 0.334, 0.4986, 0.0605], ["Se", 0.9991, 0.1658, 0.9935], ["Se", 0.999, 0.1676, 0.1212], ["Mo", 0.4998, 0.8322, 0.0605], ["Se", 0.169, 0.4994, 0.996], ["Se", 0.1648, 0.4975, 0.1247], ["Mo", 0.499, 0.3302, 0.0588], ["Se", 0.1661, 0.9979, 0.9945], ["Se", 0.1656, 0.0001, 0.1243], ["Mo", 0.6661, 0.665, 0.0598], ["Se", 0.3334, 0.3334, 0.9942], ["Se", 0.3332, 0.3299, 0.1238], ["Mo", 0.8319, 0.9985, 0.0588], ["Se", 0.4993, 0.6655, 0.9955], ["Se", 0.5008, 0.6653, 0.1253], ["Mo", 0.6653, 0.1649, 0.0593], ["Se", 0.3331, 0.8313, 0.9955], ["Se", 0.3329, 0.8328, 0.1249], ["Mo", 0.8322, 0.498, 0.0597], ["Se", 0.4989, 0.1638, 0.9942], ["Se", 0.4995, 0.1655, 0.1243], ["Mo", 0.9996, 0.8323, 0.0599], ["Se", 0.6662, 0.4985, 0.9946], ["Se", 0.6643, 0.4964, 0.1237], ["Mo", 0.9988, 0.3333, 0.0584], ["Se", 0.6642, 0.9975, 0.9946], ["Se", 0.6676, 0.9997, 0.1245], ["Al", 0.4581, 0.5687, 0.7947], ["O", 0.1832, 0.3144, 0.2329], ["O", 0.5484, 0.1986, 0.4301], ["O", 0.2408, 0.3468, 0.3434], ["O", 0.9722, 0.056, 0.2204], ["Al", 0.8386, 0.617, 0.3776], ["Al", 0.4141, 0.0347, 0.4571], ["Al", 0.3907, 0.4764, 0.5878], ["Al", 0.7205, 0.3749, 0.7189], ["N", 0.2919, 0.7255, 0.3518], ["O", 0.0957, 0.481, 0.2907], ["Al", 0.8607, 0.8457, 0.46], ["O", 0.7896, 0.9609, 0.4611], ["O", 0.7643, 0.4726, 0.4156], ["O", 0.2639, 0.1548, 0.7521], ["Al", 0.3694, 0.6166, 0.688], ["O", 0.5774, 0.2151, 0.5566], ["N", 0.9722, 0.2991, 0.6323], ["Al", 0.6071, 0.5792, 0.68], ["O", 0.557, 0.2294, 0.7486], ["O", 0.8015, 0.3079, 0.3188], ["Al", 0.6253, 0.9874, 0.3365], ["Al", 0.9704, 0.4376, 0.4545], ["N", 0.5075, 0.0438, 0.316], ["O", 0.1036, 0.7769, 0.5447], ["O", 0.3547, 0.3036, 0.5663], ["Al", 0.3776, 0.2854, 0.5006], ["Al", 0.5577, 0.596, 0.482], ["N", 0.9974, 0.936, 0.715], ["O", 0.2108, 0.4166, 0.5886], ["Al", 0.6279, 0.221, 0.2988], ["O", 0.5628, 0.8504, 0.3786], ["Al", 0.0426, 0.9126, 0.3564], ["O", 0.2563, 0.8001, 0.2585], ["Al", 0.5622, 0.1878, 0.6246], ["O", 0.3063, 0.7614, 0.8224], ["Al", 0.7431, 0.2608, 0.54], ["Al", 0.183, 0.3298, 0.4108], ["O", 0.121, 0.0625, 0.3883], ["O", 0.788, 0.4588, 0.7899], ["Al", 0.6251, 0.1554, 0.7895], ["O", 0.5419, 0.7499, 0.8096], ["O", 0.9816, 0.1984, 0.3145], ["O", 0.6558, 0.177, 0.8551], ["O", 0.3858, 0.765, 0.7158], ["O", 0.4194, 0.1889, 0.6538], ["Al", 0.1316, 0.3425, 0.2919], ["Al", 0.1966, 0.5958, 0.8329], ["O", 0.0691, 0.6254, 0.4459], ["O", 0.4959, 0.4747, 0.2664], ["O", 0.5366, 0.4898, 0.8206], ["Al", 0.4116, 0.6765, 0.3866], ["O", 0.7837, 0.625, 0.2265], ["O", 0.9281, 0.8963, 0.3041], ["O", 0.7124, 0.3131, 0.6537], ["O", 0.8991, 0.1497, 0.8436], ["Al", 0.2849, 0.1782, 0.6144], ["O", 0.489, 0.5945, 0.7239], ["N", 0.5539, 0.0275, 0.6544], ["N", 0.7651, 0.965, 0.7531], ["O", 0.0571, 0.7679, 0.6582], ["O", 0.9022, 0.4839, 0.7021], ["Al", 0.9058, 0.0384, 0.2813], ["O", 0.1751, 0.2078, 0.6584], ["O", 0.7597, 0.7083, 0.7842], ["O", 0.0056, 0.2089, 0.4232], ["Al", 0.391, 0.1438, 0.7217], ["Al", 0.1659, 0.0845, 0.4526], ["O", 0.3586, 0.6262, 0.2485], ["Al", 0.9239, 0.7999, 0.649], ["O", 0.4119, 0.5381, 0.523], ["O", 0.99, 0.4012, 0.3875], ["O", 0.7282, 0.697, 0.4811], ["O", 0.9159, 0.7893, 0.4012], ["O", 0.7602, 0.7408, 0.6753], ["O", 0.0662, 0.4946, 0.7849], ["O", 0.2841, 0.688, 0.5206], ["Al", 0.6094, 0.8806, 0.4476], ["Al", 0.1219, 0.8553, 0.7192], ["O", 0.5512, 0.9969, 0.4627], ["Al", 0.3332, 0.8998, 0.3187], ["O", 0.0767, 0.5566, 0.6142], ["O", 0.0498, 0.2257, 0.7515], ["Al", 0.9061, 0.2259, 0.3708], ["O", 0.4, 0.635, 0.6217], ["O", 0.0914, 0.4402, 0.5021], ["O", 0.5267, 0.5015, 0.6246], ["O", 0.6528, 0.4852, 0.7188], ["Al", 0.9582, 0.5572, 0.7648], ["O", 0.8774, 0.406, 0.5664], ["Al", 0.9531, 0.4601, 0.3289], ["O", 0.1767, 0.8774, 0.3473], ["Al", 0.6591, 0.4868, 0.2615], ["O", 0.2372, 0.2642, 0.4618], ["O", 0.1102, 0.5557, 0.8907], ["Al", 0.0627, 0.9123, 0.5521], ["O", 0.9855, 0.6208, 0.3482], ["O", 0.2183, 0.4612, 0.6997], ["Al", 0.1204, 0.1264, 0.7211], ["Al", 0.5897, 0.3689, 0.4175], ["Al", 0.4982, 0.6302, 0.2732], ["O", 0.2826, 0.5027, 0.8061], ["Al", 0.2722, 0.5395, 0.4918], ["Al", 0.8914, 0.1374, 0.5994], ["O", 0.1974, 0.0242, 0.5874], ["O", 0.0293, 0.9492, 0.4874], ["O", 0.5201, 0.4222, 0.469], ["Al", 0.6811, 0.0424, 0.7065], ["Al", 0.1489, 0.7281, 0.3858], ["Al", 0.9362, 0.8217, 0.7826], ["O", 0.2727, 0.509, 0.4242], ["Al", 0.1798, 0.7447, 0.4921], ["O", 0.5006, 0.3499, 0.3611], ["O", 0.9164, 0.8437, 0.5869], ["O", 0.7408, 0.6036, 0.3225], ["O", 0.773, 0.1998, 0.7476], ["O", 0.323, 0.1115, 0.4811], ["O", 0.738, 0.1084, 0.3836], ["O", 0.736, 0.9887, 0.2895], ["Al", 0.6797, 0.5277, 0.7868], ["O", 0.7456, 0.1204, 0.5665], ["Al", 0.2456, 0.6461, 0.2854], ["Al", 0.8786, 0.1412, 0.7766], ["O", 0.2985, 0.9573, 0.7114], ["O", 0.3066, 0.8113, 0.617], ["Al", 0.1463, 0.4068, 0.762], ["Al", 0.9019, 0.143, 0.4823], ["N", 0.0318, 0.7399, 0.7719], ["Al", 0.6751, 0.158, 0.4366], ["O", 0.6221, 0.3247, 0.2538], ["O", 0.2702, 0.8701, 0.445], ["Al", 0.4203, 0.4213, 0.3311], ["Al", 0.3894, 0.8964, 0.6754], ["Al", 0.0528, 0.4194, 0.5714], ["Al", 0.1306, 0.7238, 0.6073], ["O", 0.9786, 0.1486, 0.5412], ["O", 0.5504, 0.856, 0.5578], ["O", 0.662, 0.7631, 0.262], ["O", 0.8897, 0.9064, 0.8343], ["Al", 0.6395, 0.9778, 0.6032], ["Al", 0.4423, 0.8219, 0.7834], ["Al", 0.8963, 0.4106, 0.6394], ["Al", 0.7187, 0.8344, 0.8023], ["Al", 0.1393, 0.3406, 0.6486], ["O", 0.5021, 0.7024, 0.4508], ["Al", 0.8029, 0.7386, 0.2749], ["O", 0.4634, 0.593, 0.3422], ["O", 0.544, 0.9898, 0.7662], ["N", 0.7812, 0.0056, 0.6485], ["Al", 0.3912, 0.7456, 0.5768], ["N", 0.8225, 0.2621, 0.4748], ["Al", 0.8191, 0.9128, 0.6955], ["H", 0.0554, 0.1395, 0.2142], ["H", 0.2536, 0.3903, 0.2146], ["H", 0.6831, 0.8633, 0.2718], ["H", 0.2882, 0.8254, 0.2228], ["H", 0.8361, 0.1633, 0.8643], ["H", 0.1361, 0.6308, 0.9137], ["H", 0.6864, 0.2652, 0.8695], ["H", 0.9281, 0.9994, 0.8465]]}, "structure_after_r2scan": {"lattice_angstrom": [[11.46, 0.0, 0.0], [-5.73, 9.924, 0.0], [0.0, 0.0, 25.531]], "sites_fractional": [["Mo", 0.196, 0.668, 0.0546], ["Se", 0.8611, 0.3346, 0.988], ["Se", 0.8627, 0.3341, 0.1187], ["Mo", 0.3617, 0.0009, 0.0539], ["Se", 0.0285, 0.669, 0.9903], ["Se", 0.0275, 0.6676, 0.1195], ["Mo", 0.1964, 0.1686, 0.0527], ["Se", 0.8619, 0.8338, 0.9887], ["Se", 0.8615, 0.8354, 0.1194], ["Mo", 0.3632, 0.5014, 0.0547], ["Se", 0.0288, 0.1682, 0.9875], ["Se", 0.03, 0.1705, 0.1159], ["Mo", 0.5291, 0.8348, 0.0546], ["Se", 0.1994, 0.503, 0.9895], ["Se", 0.1946, 0.5002, 0.1193], ["Mo", 0.5287, 0.334, 0.0533], ["Se", 0.1951, 0.0003, 0.9886], ["Se", 0.1954, 0.003, 0.119], ["Mo", 0.6961, 0.6675, 0.0542], ["Se", 0.3632, 0.3363, 0.9883], ["Se", 0.3625, 0.3332, 0.1188], ["Mo", 0.8619, 0.0009, 0.0532], ["Se", 0.5293, 0.6683, 0.9895], ["Se", 0.5301, 0.6679, 0.1198], ["Mo", 0.6955, 0.1675, 0.0536], ["Se", 0.3623, 0.8339, 0.9893], ["Se", 0.3621, 0.8353, 0.1197], ["Mo", 0.8609, 0.5002, 0.054], ["Se", 0.5282, 0.1668, 0.9885], ["Se", 0.5291, 0.1679, 0.1187], ["Mo", 0.0283, 0.8356, 0.0544], ["Se", 0.6955, 0.5012, 0.9884], ["Se", 0.6938, 0.4989, 0.1187], ["Mo", 0.0293, 0.3362, 0.0525], ["Se", 0.6943, 0.0002, 0.9886], ["Se", 0.6973, 0.0021, 0.1192], ["Al", 0.4517, 0.5678, 0.7972], ["O", 0.1779, 0.3086, 0.2328], ["O", 0.5443, 0.2018, 0.4329], ["O", 0.2351, 0.3509, 0.3438], ["O", 0.9473, 0.054, 0.2183], ["Al", 0.8308, 0.6172, 0.3777], ["Al", 0.4136, 0.0415, 0.4627], ["Al", 0.3842, 0.4771, 0.5898], ["Al", 0.7132, 0.3743, 0.7206], ["N", 0.2843, 0.7242, 0.3525], ["O", 0.0902, 0.4808, 0.2901], ["Al", 0.856, 0.8471, 0.4605], ["O", 0.7849, 0.962, 0.4616], ["O", 0.758, 0.4741, 0.4163], ["O", 0.2586, 0.1563, 0.7529], ["Al", 0.3632, 0.6152, 0.6901], ["O", 0.5694, 0.2101, 0.5581], ["N", 0.9654, 0.2972, 0.634], ["Al", 0.6008, 0.5793, 0.6823], ["O", 0.5504, 0.2274, 0.7498], ["O", 0.7974, 0.303, 0.3179], ["Al", 0.6184, 0.9876, 0.3388], ["Al", 0.965, 0.4376, 0.4548], ["N", 0.5017, 0.0433, 0.3167], ["O", 0.0956, 0.7747, 0.5458], ["O", 0.3482, 0.3047, 0.568], ["Al", 0.3705, 0.2907, 0.5018], ["Al", 0.553, 0.5986, 0.4838], ["N", 0.9911, 0.9345, 0.7163], ["O", 0.2039, 0.4162, 0.5899], ["Al", 0.6236, 0.2176, 0.2976], ["O", 0.5529, 0.8524, 0.3815], ["Al", 0.0373, 0.9145, 0.3571], ["O", 0.2501, 0.8018, 0.2603], ["Al", 0.5548, 0.1846, 0.6262], ["O", 0.2986, 0.7574, 0.8253], ["Al", 0.7364, 0.2587, 0.5414], ["Al", 0.1766, 0.3317, 0.411], ["O", 0.1166, 0.0643, 0.3892], ["O", 0.7813, 0.4571, 0.7907], ["Al", 0.618, 0.1537, 0.7913], ["O", 0.5356, 0.749, 0.8119], ["O", 0.9784, 0.1993, 0.3147], ["O", 0.6476, 0.1716, 0.8568], ["O", 0.3772, 0.7623, 0.7182], ["O", 0.4121, 0.1868, 0.6551], ["Al", 0.1274, 0.3426, 0.2907], ["Al", 0.187, 0.5913, 0.8337], ["O", 0.0658, 0.628, 0.4459], ["O", 0.4905, 0.477, 0.2681], ["O", 0.5299, 0.488, 0.8221], ["Al", 0.4044, 0.6776, 0.3883], ["O", 0.7771, 0.626, 0.2268], ["O", 0.9259, 0.8992, 0.3037], ["O", 0.7041, 0.3103, 0.6556], ["O", 0.8992, 0.1511, 0.8454], ["Al", 0.2791, 0.1774, 0.6153], ["O", 0.4836, 0.5953, 0.7261], ["N", 0.5467, 0.0251, 0.6564], ["N", 0.7587, 0.9642, 0.7553], ["O", 0.0497, 0.767, 0.659], ["O", 0.8939, 0.484, 0.7029], ["Al", 0.8988, 0.0397, 0.2817], ["O", 0.1682, 0.2054, 0.6591], ["O", 0.7537, 0.7074, 0.7864], ["O", 0.9992, 0.2112, 0.4234], ["Al", 0.3845, 0.1425, 0.7232], ["Al", 0.1629, 0.0866, 0.4533], ["O", 0.3548, 0.6294, 0.2493], ["Al", 0.917, 0.7996, 0.6498], ["O", 0.4059, 0.5381, 0.5248], ["O", 0.9824, 0.4019, 0.3874], ["O", 0.7236, 0.6993, 0.4827], ["O", 0.9093, 0.7897, 0.4015], ["O", 0.7543, 0.7399, 0.6769], ["O", 0.0617, 0.4943, 0.7831], ["O", 0.2766, 0.6865, 0.5226], ["Al", 0.6031, 0.8823, 0.4498], ["Al", 0.114, 0.8533, 0.7203], ["O", 0.5509, 0.0024, 0.466], ["Al", 0.3276, 0.9002, 0.321], ["O", 0.0695, 0.5553, 0.6156], ["O", 0.043, 0.2234, 0.7526], ["Al", 0.8999, 0.2262, 0.37], ["O", 0.3929, 0.6349, 0.6237], ["O", 0.0845, 0.441, 0.5033], ["O", 0.5183, 0.5005, 0.6273], ["O", 0.6447, 0.4836, 0.7207], ["Al", 0.9516, 0.5561, 0.7657], ["O", 0.8692, 0.4028, 0.5688], ["Al", 0.9461, 0.4572, 0.3276], ["O", 0.1685, 0.8742, 0.3498], ["Al", 0.6533, 0.4888, 0.262], ["O", 0.2301, 0.2669, 0.4627], ["O", 0.0845, 0.5344, 0.8871], ["Al", 0.0566, 0.9113, 0.5526], ["O", 0.9751, 0.6166, 0.3475], ["O", 0.2142, 0.458, 0.7008], ["Al", 0.1141, 0.125, 0.7223], ["Al", 0.5835, 0.3708, 0.4194], ["Al", 0.4934, 0.6326, 0.2741], ["O", 0.2757, 0.5003, 0.8072], ["Al", 0.2655, 0.5388, 0.4936], ["Al", 0.8853, 0.1353, 0.6008], ["O", 0.1916, 0.0236, 0.5879], ["O", 0.025, 0.9496, 0.4879], ["O", 0.5152, 0.4254, 0.4711], ["Al", 0.6737, 0.0398, 0.7086], ["Al", 0.1354, 0.7188, 0.3836], ["Al", 0.9304, 0.8203, 0.7851], ["O", 0.2662, 0.5108, 0.4258], ["Al", 0.1764, 0.7478, 0.4928], ["O", 0.4903, 0.3519, 0.3646], ["O", 0.9105, 0.8447, 0.5879], ["O", 0.7345, 0.6059, 0.3228], ["O", 0.7661, 0.1978, 0.7497], ["O", 0.3198, 0.1189, 0.4832], ["O", 0.7327, 0.1102, 0.3851], ["O", 0.7304, 0.9883, 0.2932], ["Al", 0.6734, 0.5263, 0.7889], ["O", 0.7393, 0.1193, 0.5686], ["Al", 0.24, 0.6467, 0.2854], ["Al", 0.8724, 0.1406, 0.7789], ["O", 0.291, 0.9558, 0.7131], ["O", 0.2991, 0.8103, 0.6188], ["Al", 0.1405, 0.404, 0.7628], ["Al", 0.8974, 0.1446, 0.4827], ["N", 0.0251, 0.7385, 0.7731], ["Al", 0.6709, 0.1609, 0.4375], ["O", 0.6164, 0.3266, 0.256], ["O", 0.2735, 0.88, 0.4509], ["Al", 0.4148, 0.4248, 0.3326], ["Al", 0.3818, 0.8939, 0.6775], ["Al", 0.045, 0.4181, 0.5727], ["Al", 0.1232, 0.7221, 0.6082], ["O", 0.9724, 0.1496, 0.5422], ["O", 0.5434, 0.8544, 0.5598], ["O", 0.6571, 0.765, 0.2625], ["O", 0.8844, 0.9056, 0.836], ["Al", 0.6334, 0.9765, 0.6051], ["Al", 0.4347, 0.8204, 0.7862], ["Al", 0.8888, 0.4084, 0.6411], ["Al", 0.7126, 0.8336, 0.8047], ["Al", 0.1327, 0.3385, 0.6497], ["O", 0.4964, 0.7036, 0.4528], ["Al", 0.7986, 0.741, 0.2748], ["O", 0.4584, 0.5966, 0.3436], ["O", 0.5365, 0.9875, 0.7678], ["N", 0.7742, 0.0039, 0.6505], ["Al", 0.3836, 0.7448, 0.5787], ["N", 0.8181, 0.2641, 0.4763], ["Al", 0.8132, 0.912, 0.6978], ["H", 0.0335, 0.1323, 0.2104], ["H", 0.2505, 0.3775, 0.2127], ["H", 0.6773, 0.8633, 0.2733], ["H", 0.2821, 0.8299, 0.2249], ["H", 0.8434, 0.1688, 0.8686], ["H", 0.0952, 0.6001, 0.9128], ["H", 0.6721, 0.2538, 0.8751], ["H", 0.9248, 0.9973, 0.8498]]}, "definitions": "The barrier for holes is the channel's valence edge less the insulator's, and that for electrons is the insulator's conduction edge less the channel's. By our own rule, the glass's valence edge passes over one filled level for every 20 anions, which in oxides usually puts it 0.2 to 0.7 eV under the highest, and with nitrogen can put it further. Its conduction edge passes over up to as many empty levels that are spread over fewer than ten atoms.", "run_times": ["r²SCAN and HSE06 on the channel in our DFT code, 2 runs (3 to 12 atoms): 10 to 58 s each on 16 vCPUs (AMD EPYC).", "melt, quench and vibrations of the glass with PET-MAD, 6 runs (124 atoms): 1,336 to 3,092 s each on 4 vCPUs (AMD EPYC, Intel Xeon).", "r²SCAN relaxation of the glass in our DFT code, 6 runs (124 atoms): 96 to 401 s each on 16 vCPUs (AMD EPYC, Intel Xeon).", "levels of the glass in our DFT code, once with HSE06 and twice with dielectric-dependent PBE0, 6 runs (124 atoms): 102 to 258 s each on 16 vCPUs (AMD EPYC, Intel Xeon).", "melt and quench of the film with PET-MAD, 16 runs (160 atoms): 1,714 to 3,637 s each on 4 vCPUs (AMD EPYC).", "relaxation of the sheet on the film with PET-MAD and D3, 16 runs (196 atoms): 605 to 812 s each on 4 vCPUs (AMD EPYC).", "r²SCAN+rVV10 relaxation of the stack in our DFT code, 16 runs (196 atoms): 85 to 133 s each on 16 vCPUs (AMD EPYC, Intel Xeon)."]}